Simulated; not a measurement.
{"formula": "Cs2UNb3O12", "space_group": "R-3m", "property": "band gap", "method": {"name": "HSE06, without phonons or spin–orbit coupling", "program": "dft", "known_error": "We have no test on such magnets, and in our tests on 44 magnetic insulators of 3d metals HSE06 missed the measured gap by 0.7 eV on average."}, "notes": ["The least direct gap is taken within one spin.", "Spin–orbit coupling, which is left out, may narrow this gap, as it does those of UO₃'s forms by 0.4 to 1.0 eV (Wei et al., 2025).", "Without it, HSE06's gaps for four of those are 0.3 to 1.3 eV wider than the measured ones.", "HSE06's band edges were sought on its k-mesh, at points where the ground state's bands lie at or near their edges, and where its own levels pointed to a narrower gap. So a place that symmetry doesn't fix is usually taken from those bands, and is only rough.", "HSE06 with spin–orbit coupling isn't set up here for magnets.", "Coordinates of k are in the reciprocal axes of the conventional cell.", "The remaining notes are on the crystal's structure and ground state.", "Without a U, r²SCAN can turn an insulating oxide or halide with moments into a metal.", "r²SCAN can give a metal moments that are too large, or that the real one lacks, and can choose the wrong order."], "caution": "Some of these results are doubtful; see the notes after them.", "values": {"band_gap_eV": 0.14, "gap_type": "indirect", "valence_top_at": "near k = (0.34, 0.34, 0)", "conduction_bottom_at": "Γ", "least_direct_gap_eV": 0.39, "least_direct_gap_at": "zone-boundary point k = (0.5, 0, 0.5)", "band_gap_with_spin_orbit_eV": null, "sizes_of_the_largest_moments_within_atomic_spheres_μB": {"O": 0.13}}, "structure": {"cell": {"a": 7.448, "c": 18.983}, "sites": [["Cs", "6c", 0, 0, 0.3849], ["U", "3a", 0, 0, 0], ["Nb", "9d", 0.5, 0, 0.5], ["O", "18h", 0.1241, 0.8759, 0.1838], ["O", "18h", 0.1288, 0.8712, 0.9361]], "relaxed_in": "r²SCAN", "starting_structure": "a calculated one from the Alexandria database"}, "ground_state": {"method": "r²SCAN", "program": "dft", "energy_above_hull_meV_per_atom": 70, "band_gap_eV": 0.0, "band_gap_with_spin_orbit_eV": 0.0, "magnetic_order": "ferromagnetic", "kind_of_order_is_decided_in_this_method": false}, "notes_on_the_results": {"notes": ["Both edges belong to the minority spin.", "HSE06's run for the gap ends with other moments than the ground state's: the net moment per formula unit goes from 0.59 to 1.00 μB.", "The remaining notes are on the crystal's structure and ground state.", "The magnetic order is undecided, since the lowest states are too close to rank with confidence.", "The ground state's Fermi level lies about 0.3 eV below a gap of about 1.9 eV, with 1 hole between them for every 18 atoms."]}, "run_times": {"this_property": ["HSE06 single point with band energies, 3 runs (18 atoms, 4×4×4 k-mesh, spin-polarised): from 3.8 min (bands at 3 k-points) to 13 min (bands at 11 k-points) on 16 vCPUs (Intel Xeon), summing to 23 min.", "PBEsol+U single point (18 atoms, 2×2×2 k-mesh, spin-polarised): 27 s on 4 vCPUs (Intel Xeon).", "HSE06 single point (18 atoms, 4×4×4 k-mesh, spin-polarised): 2.3 min on 16 vCPUs (Intel Xeon).", "Together these used 6.8 vCPU-hours."]}}